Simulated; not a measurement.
{"formula": "AgCu2TaSe4", "space_group": "P-42m", "property": "lattice thermal conductivity", "of": {"temperature_K": 300}, "method": {"name": "the phonons' Boltzmann equation with three-phonon, four-phonon and isotope scattering, and wave-like tunnelling between branches, on forces from r²SCAN+rVV10", "program": "The DFT code, phono3py 4.13 and FourPhonon 1.3, with our own scripts for the force constants", "known_error": "In our test of r²SCAN near 300 K on 44 crystals that are bonded in three dimensions, it lay typically 13% above single crystals' measured values and 50% above polycrystals', and one in ten was off by a factor of 2."}, "notes": ["Ag and Cu are ordered here on sites with like surroundings, over which a real sample may mix them at random. The conductivity is the ordered model's. Scattering by disorder is left out, so the disordered alloy's may be several times lower, above all where it mixes unlike masses.", "The conductivity is a mean over directions, for the perfect lattice as it is at 0 K, whether or not that survives to this temperature.", "The force constants were fitted to the forces in 140 randomly displaced supercells, with Born charges found by perturbation theory with r²SCAN.", "The strongest bonds set the cubic forces' share, which says little of a loosely held atom.", "The carriers' medians are weighted by the heat that each mode carries, and that of the free path needn't be the product of the other two. These medians follow whichever modes still carry the heat, so more scattering can raise them.", "Branches are counted from the lowest at each wavevector.", "The phonons' mesh has 1,331 wavevectors, and a listed mode's share of the heat is that of all its equivalent wavevectors together. The modes nearest Γ also stand for the longer waves that the mesh misses, so their shares, and those of the lowest frequencies, depend on the mesh. The four-phonon rates are sampled at random, so the lifetime and share of a mode that is scattered mostly that way can be far off.", "Tunnelling between branches is in the conductivity, and is left out of the shares of the heat and of the medians.", "The grains' walls are taken to scatter every phonon. The values by axis within one grain include tunnelling.", "Wavevectors q are in the reciprocal axes of the conventional cell.", "The values leave out spin–orbit coupling.", "The remaining notes are on the crystal's structure and ground state.", "r²SCAN+rVV10 puts Cu's and Ag's filled d levels too high, so such a compound's gap is typically 0.6 to 1.1 eV too narrow, and can close."], "caution": "Some of these results are doubtful; see the notes after them.", "structure": {"cell": {"a": 5.651, "c": 6.056}, "sites": [["Ag", "1a", 0, 0, 0], ["Cu", "2f", 0.5, 0, 0.5], ["Ta", "1c", 0, 0, 0.5], ["Se", "4n", 0.2555, 0.2555, 0.2748]], "relaxed_in": "r²SCAN+rVV10", "starting_structure": "a calculated one, made by putting other elements into a structure from the Materials Project or the Crystallography Open Database and relaxing it with the learned potential PET-OMat"}, "values": {"conductivity_W_per_m_K": 4.1, "conductivity_by_axis_W_per_m_K": {"a": 4.6, "b": 4.6, "c": 3.0}, "isotopically_pure_conductivity_W_per_m_K": 4.1, "conductivity_in_100_nm_grains_W_per_m_K": 2.0, "conductivity_by_axis_within_one_100_nm_grain_W_per_m_K": {"a": 2.3, "b": 2.3, "c": 1.5}, "frequency_below_which_heat_is_carried_in_100_nm_grains_cm-1": {"50%": 34, "90%": 63}, "percent_of_heat_by_the_lowest_three_branches_in_100_nm_grains": 84, "lattice_thermal_diffusivity_mm2_per_s": 2.5, "isochoric_heat_capacity_MJ_per_m3_K": 1.63, "heat_carriers": {"median_free_path_nm": 100, "median_speed_km_per_s": 1.6, "median_lifetime_ps": 57, "percent_of_heat_capacity_that_carries_half_the_heat": 0.76}, "frequency_below_which_heat_is_carried_cm-1": {"50%": 26, "90%": 49}, "percent_of_heat_by_frequency_cm-1": {"0 to 10": 7, "10 to 20": 21, "20 to 30": 31, "30 to 40": 24, "40 to 50": 8, "50 to 60": 3, "60 to 70": 3, "over 70": 3}, "percent_of_heat_by_branch": {"1": 31, "2": 33, "3": 27, "4": 3, "5": 3, "6": 1, "7 to 24": 2}, "modes_that_carry_the_most_heat": [{"branch": 3, "at": "q = (1/11, 0, 0)", "equivalent_wavevectors": 4, "frequency_cm-1": 18, "speed_km_per_s": 3.3, "lifetime_ps": 110, "percent_of_heat": 3.6}, {"branch": 1, "at": "q = (1/11, 0, 1/11)", "equivalent_wavevectors": 8, "frequency_cm-1": 12, "speed_km_per_s": 1.6, "lifetime_ps": 240, "percent_of_heat": 3.1}, {"branch": 3, "at": "q = (1/11, 0, 1/11)", "equivalent_wavevectors": 8, "frequency_cm-1": 21, "speed_km_per_s": 2.8, "lifetime_ps": 74, "percent_of_heat": 2.9}, {"branch": 3, "at": "q = (1/11, 1/11, 1/11)", "equivalent_wavevectors": 8, "frequency_cm-1": 26, "speed_km_per_s": 2.8, "lifetime_ps": 77, "percent_of_heat": 2.6}, {"branch": 2, "at": "q = (1/11, 0, 0)", "equivalent_wavevectors": 4, "frequency_cm-1": 9, "speed_km_per_s": 1.7, "lifetime_ps": 290, "percent_of_heat": 2.6}, {"branch": 2, "at": "q = (1/11, 0, 1/11)", "equivalent_wavevectors": 8, "frequency_cm-1": 15, "speed_km_per_s": 2.0, "lifetime_ps": 120, "percent_of_heat": 2.5}, {"branch": 1, "at": "q = (1/11, 0, 0)", "equivalent_wavevectors": 4, "frequency_cm-1": 7, "speed_km_per_s": 1.3, "lifetime_ps": 440, "percent_of_heat": 2.3}, {"branch": 3, "at": "q = (2/11, 1/11, 1/11)", "equivalent_wavevectors": 16, "frequency_cm-1": 38, "speed_km_per_s": 2.5, "lifetime_ps": 48, "percent_of_heat": 2.2}], "heat_capacity_weighted_anharmonic_linewidth_percent_of_frequency": 1.9, "cubic_forces_at_classical_thermal_displacements_percent_of_harmonic": 20, "four_phonon_percent_of_heat_carrying_phonons_scattering": 20, "tunnelling_percent_of_conductivity": 1}, "ground_state": {"method": "r²SCAN+rVV10", "program": "dft", "energy_above_hull_meV_per_atom": 0, "magnetic_order": "none"}, "notes_on_the_results": {"notes": ["The conductivity would be 27% higher without four-phonon scattering, and unchanged in the relaxation-time approximation.", "Our own correction for the longest sound waves, which phono3py's mesh samples poorly, gives 12% of the conductivity.", "By the fitted force constants, the lowest optical mode at Γ is 52 cm⁻¹, moving the atoms mostly perpendicular to c, with 53% of its kinetic energy on Ag, 28% on Se and 18% on Cu; and the lowest mode of the waves that double the cell, at Z, is 23 cm⁻¹, moving the atoms mostly perpendicular to c, with 43% of its kinetic energy on Se, 25% on Ta and 21% on Cu. Under 40 cm⁻¹ the fit can be off by tens of cm⁻¹, and can hide a weak instability. A mode can be low because its atoms are heavy, so these shares needn't show which atom is held most loosely.", "A separate calculation of its harmonic spectrum, by frozen waves, found no imaginary mode at its own wavevectors."]}, "run_times": {"this_property": ["Drawing of randomly displaced supercells: 2 s on 4 vCPUs (Intel Xeon).", "r²SCAN+rVV10 single point, 121 runs: from 11 s (24 atoms, 2×2×2 k-mesh) to 6.6 min (40 atoms, 16 k-points) on 4 vCPUs, summing to 76 min.", "r²SCAN+rVV10 single point, 23 runs: from 8 s (32 atoms, 9 k-points) to 26 s (40 atoms, 16 k-points) on 16 vCPUs, summing to 4.8 min.", "r²SCAN DFPT permittivity and Born charges with their ground state (8 atoms, 5×5×5 k-mesh, further k-points of its own for the field's response): 80 s on 4 vCPUs (Intel Xeon Platinum 8259CL).", "phono3py and FourPhonon, phonon Boltzmann transport with three-phonon scattering and randomly sampled four-phonon processes, after a fit of force constants to given forces (8 atoms, 1,331 three-phonon q-points): 2.7 min on 16 vCPUs (AMD EPYC).", "Together these used 7.1 vCPU-hours."]}}